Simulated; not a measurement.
{"material": "Re(0001) on B-ended W₂B(001) (CuAl₂ structure)", "family": "metal films on borides", "design": {"metal": "Re(0001)", "substrate": "W2B(001):B"}, "interface": "Re(0001) on B-ended W₂B(001) (CuAl₂ structure)", "metal_structure": "hcp", "model": "A clean film on a clean face, at 0 K. It is strained to a common cell with at least six of its atoms to a layer, and never to a smaller one or a multiple of that, even where the two lattices match, so it usually meets the face at many different sites. The work of adhesion is the work to part them, or twice the metal's surface energy if that is less. The contact angle follows from it by the Young–Dupré equation.", "method": "r²SCAN+rVV10 with PAW at 450 eV, in the DFT code. The learned potential PET-MAD searched for the face's reconstruction and the film's placing, and DFT relaxed the lowest that it found, with the ceramic's lower half held and the film's outer layers rigid. There is no dipole correction. Each material's crystal and surface energy, and an insulator's band edges, were calculated once beforehand, and aren't among this design's timed runs.", "check_against_measurements": {"summary": "The work of adhesion was compared with published wetting, mostly read at second hand (Samsonov 1973, Passerone 2006 and 2007, and others). Nearly all is of liquid drops, whose works were divided by 0.78, the median ratio of the liquids' measured tensions to the calculated surface energies. On 18 pairs, changes were 1.21 J/m² off, against 1.36 for predicting none. All 18 were calculated to wet fully, though 13 were measured at over 90°, perhaps on oxidised faces. Each value is then twice the metal's surface energy, whatever the substrate. With one disputed pair, Cu on TiB₂, the method is no better than predicting no change. The height is unchecked. Those pairs are all on TiB₂, ZrB₂ and HfB₂, so the other borides are unchecked, as are films of Sb, Bi and compounds.", "properties": {"work of adhesion": {"bar": "missed, with an error in a change of 1.21 J/m² where at most 0.45 was allowed, and 55% of signs right where 80% were needed", "least_change_taken_as_resolved": "1.3 J/m²"}}}, "warnings": ["This face's ending names its highest atoms, or an ionic crystal's highest cation, which needn't make up its whole outer plane."], "work_of_adhesion_J_per_m2": 5.31, "work_to_part_J_per_m2": 5.31, "work_to_part_before_sides_relax_J_per_m2": 6.03, "work_to_part_by_PET_MAD_J_per_m2": 4.97, "given_back_as_sides_relax_J_per_m2": {"film": 0.36, "ceramic": 0.36}, "contact_angle_degrees": 49, "metal_surface_energy_J_per_m2": 3.21, "ceramic_surface_energy_mean_of_both_faces_J_per_m2": 3.58, "first_layer_above_highest_ceramic_atom_angstrom": 1.48, "first_layer_to_nearest_ceramic_atom": {"Re–W": {"least_angstrom": 2.66, "mean_angstrom": 2.83, "film_atoms": 14, "film_atoms_near_the_least": 13, "near_means_within_angstrom": 0.35}, "Re–B": {"least_angstrom": 2.03, "mean_angstrom": 2.28, "film_atoms": 14, "film_atoms_near_the_least": 13, "near_means_within_angstrom": 0.35}}, "in_the_top_angstrom_of_a_cell_of_the_bare_face": "2 B and 4 W", "area_angstrom2": 92.4, "film_principal_strains": [0.0459, -0.0379], "angle_as_laid_between_film_shortest_in_plane_bond_and_face_shortest_repeat_degrees": 0.0, "k_mesh": [5, 2, 1], "crystals": ["W₂B is indexed in I4/mcm, with a = 5.551 Å, c = 4.748 Å, as DFT relaxed it. It started from the Crystallography Open Database's entry 1511333, which PET-MAD relaxed first."], "structure_relaxed_by_PET_MAD": {"cell_angstrom": [[5.551, 0.0, 0.0], [0.0, 16.652, 0.0], [0.0, 0.0, 27.232]], "elements": ["W", "W", "W", "W", "W", "W", "W", "W", "W", "W", "W", "W", "B", "B", "B", "B", "B", "B", "W", "W", "W", "W", "W", "W", "W", "W", "W", "W", "W", "W", "B", "B", "B", "B", "B", "B", "W", "W", "W", "W", "W", "W", "W", "W", "W", "W", "W", "W", "B", "B", "B", "B", "B", "B", "W", "W", "W", "W", "W", "W", "W", "W", "W", "W", "W", "W", "B", "B", "B", "B", "B", "B", "Re", "Re", "Re", "Re", "Re", "Re", "Re", "Re", "Re", "Re", "Re", "Re", "Re", "Re", "Re", "Re", "Re", "Re", "Re", "Re", "Re", "Re", "Re", "Re", "Re", "Re", "Re", "Re", "Re", "Re", "Re", "Re", "Re", "Re", "Re", "Re", "Re", "Re", "Re", "Re", "Re", "Re", "Re", "Re", "Re", "Re", "Re", "Re", "Re", "Re", "Re", "Re", "Re", "Re", "Re", "Re"], "positions_angstrom": [[4.522, 1.905, 5.502], [4.522, 7.456, 5.502], [4.522, 13.006, 5.502], [1.036, 3.651, 5.5], [1.036, 9.202, 5.5], [1.036, 14.753, 5.5], [1.902, 1.037, 5.5], [1.902, 6.588, 5.5], [1.902, 12.139, 5.5], [3.643, 4.522, 5.502], [3.643, 10.073, 5.502], [3.643, 15.624, 5.502], [2.777, 2.777, 6.728], [2.777, 8.328, 6.728], [2.777, 13.878, 6.728], [0.0, 0.002, 6.361], [0.0, 5.552, 6.361], [0.0, 11.103, 6.361], [1.798, 4.615, 7.799], [1.798, 10.165, 7.799], [1.798, 15.716, 7.799], [3.756, 0.938, 7.797], [3.756, 6.488, 7.797], [3.756, 12.039, 7.797], [4.614, 3.754, 7.798], [4.614, 9.304, 7.798], [4.614, 14.855, 7.798], [0.937, 1.797, 7.798], [0.937, 7.348, 7.798], [0.937, 12.899, 7.798], [0.0, 0.0, 9.002], [0.0, 5.551, 9.002], [0.0, 11.102, 9.002], [2.775, 2.775, 9.002], [2.775, 8.326, 9.002], [2.775, 13.877, 9.002], [4.591, 1.874, 10.202], [4.604, 7.39, 10.177], [4.61, 12.939, 10.207], [0.941, 3.719, 10.21], [0.942, 9.26, 10.172], [0.961, 14.782, 10.202], [1.868, 0.966, 10.197], [1.832, 6.487, 10.176], [1.852, 12.044, 10.199], [3.7, 4.615, 10.205], [3.72, 10.168, 10.177], [3.687, 15.69, 10.204], [2.763, 2.812, 11.484], [2.776, 8.327, 11.334], [2.791, 13.844, 11.486], [0.003, 0.0, 11.257], [-0.024, 5.596, 11.446], [0.026, 11.057, 11.436], [1.759, 4.635, 12.652], [1.932, 10.179, 12.51], [1.838, 15.697, 12.604], [3.711, 0.956, 12.593], [3.611, 6.481, 12.529], [3.789, 12.004, 12.633], [4.621, 3.761, 12.583], [4.615, 9.196, 12.537], [4.611, 14.809, 12.634], [0.937, 1.849, 12.618], [0.937, 7.458, 12.532], [0.928, 12.9, 12.574], [0.003, 0.003, 12.962], [-0.083, 5.681, 13.357], [0.083, 10.979, 13.359], [2.836, 2.848, 13.467], [2.768, 8.339, 13.507], [2.728, 13.798, 13.478], [2.811, 16.645, 15.122], [5.599, 16.672, 14.993], [4.412, 19.013, 15.034], [3.215, 21.372, 14.959], [7.16, 19.06, 15.185], [5.923, 21.364, 15.202], [4.807, 23.848, 14.88], [3.546, 26.294, 15.093], [7.562, 23.69, 15.081], [6.329, 26.125, 14.863], [5.176, 28.62, 15.198], [3.962, 30.927, 15.208], [7.891, 28.608, 14.931], [6.723, 30.952, 15.049], [4.161, 15.879, 17.264], [6.926, 15.871, 17.256], [5.732, 18.232, 17.277], [4.509, 20.594, 17.274], [2.962, 18.24, 17.252], [7.345, 20.655, 17.3], [6.099, 23.025, 17.236], [4.932, 25.394, 17.214], [3.379, 23.001, 17.247], [7.698, 25.356, 17.183], [6.528, 27.72, 17.22], [5.358, 30.15, 17.321], [3.735, 27.779, 17.295], [8.077, 30.119, 17.267], [2.797, 16.663, 19.507], [5.573, 16.663, 19.507], [4.383, 19.042, 19.507], [3.194, 21.421, 19.507], [7.159, 19.042, 19.507], [5.969, 21.421, 19.507], [4.78, 23.8, 19.507], [3.59, 26.179, 19.507], [7.555, 23.8, 19.507], [6.366, 26.179, 19.507], [5.176, 28.558, 19.507], [3.987, 30.937, 19.507], [7.952, 28.558, 19.507], [6.762, 30.937, 19.507], [4.119, 15.87, 21.732], [6.894, 15.87, 21.732], [5.705, 18.249, 21.732], [4.515, 20.628, 21.732], [2.929, 18.249, 21.732], [7.291, 20.628, 21.732], [6.101, 23.007, 21.732], [4.912, 25.386, 21.732], [3.326, 23.007, 21.732], [7.687, 25.386, 21.732], [6.498, 27.765, 21.732], [5.308, 30.144, 21.732], [3.722, 27.765, 21.732], [8.084, 30.144, 21.732]]}, "structure_relaxed_by_DFT": {"cell_angstrom": [[5.551, 0.0, 0.0], [0.0, 16.652, 0.0], [0.0, 0.0, 27.232]], "elements": ["W", "W", "W", "W", "W", "W", "W", "W", "W", "W", "W", "W", "B", "B", "B", "B", "B", "B", "W", "W", "W", "W", "W", "W", "W", "W", "W", "W", "W", "W", "B", "B", "B", "B", "B", "B", "W", "W", "W", "W", "W", "W", "W", "W", "W", "W", "W", "W", "B", "B", "B", "B", "B", "B", "W", "W", "W", "W", "W", "W", "W", "W", "W", "W", "W", "W", "B", "B", "B", "B", "B", "B", "Re", "Re", "Re", "Re", "Re", "Re", "Re", "Re", "Re", "Re", "Re", "Re", "Re", "Re", "Re", "Re", "Re", "Re", "Re", "Re", "Re", "Re", "Re", "Re", "Re", "Re", "Re", "Re", "Re", "Re", "Re", "Re", "Re", "Re", "Re", "Re", "Re", "Re", "Re", "Re", "Re", "Re", "Re", "Re", "Re", "Re", "Re", "Re", "Re", "Re", "Re", "Re", "Re", "Re", "Re", "Re"], "positions_angstrom": [[4.522, 1.905, 5.502], [4.522, 7.456, 5.502], [4.522, 13.006, 5.502], [1.036, 3.651, 5.5], [1.036, 9.202, 5.5], [1.036, 14.753, 5.5], [1.902, 1.037, 5.5], [1.902, 6.588, 5.5], [1.902, 12.139, 5.5], [3.643, 4.522, 5.502], [3.643, 10.073, 5.502], [3.643, 15.624, 5.502], [2.777, 2.777, 6.728], [2.777, 8.328, 6.728], [2.777, 13.878, 6.728], [0.0, 0.002, 6.361], [0.0, 5.552, 6.361], [0.0, 11.103, 6.361], [1.798, 4.615, 7.799], [1.798, 10.165, 7.799], [1.798, 15.716, 7.799], [3.756, 0.938, 7.797], [3.756, 6.488, 7.797], [3.756, 12.039, 7.797], [4.614, 3.754, 7.798], [4.614, 9.304, 7.798], [4.614, 14.855, 7.798], [0.937, 1.797, 7.798], [0.937, 7.348, 7.798], [0.937, 12.899, 7.798], [0.0, 0.0, 9.002], [0.0, 5.551, 9.002], [0.0, 11.102, 9.002], [2.775, 2.775, 9.002], [2.775, 8.326, 9.002], [2.775, 13.877, 9.002], [4.587, 1.854, 10.198], [4.608, 7.389, 10.171], [4.607, 12.93, 10.196], [0.946, 3.726, 10.205], [0.944, 9.264, 10.173], [0.961, 14.803, 10.192], [1.854, 0.967, 10.194], [1.817, 6.488, 10.18], [1.843, 12.049, 10.197], [3.707, 4.603, 10.196], [3.735, 10.166, 10.174], [3.699, 15.686, 10.2], [2.767, 2.803, 11.47], [2.777, 8.326, 11.276], [2.788, 13.854, 11.451], [-0.0, 0.001, 11.25], [-0.038, 5.601, 11.421], [0.034, 11.046, 11.412], [1.748, 4.615, 12.616], [1.965, 10.169, 12.502], [1.821, 15.684, 12.599], [3.714, 0.961, 12.596], [3.59, 6.495, 12.518], [3.813, 12.039, 12.608], [4.626, 3.764, 12.575], [4.59, 9.204, 12.544], [4.576, 14.836, 12.654], [0.954, 1.85, 12.625], [0.941, 7.448, 12.541], [0.92, 12.899, 12.559], [0.007, 0.008, 12.964], [-0.1, 5.68, 13.347], [0.114, 10.973, 13.349], [2.849, 2.856, 13.476], [2.755, 8.328, 13.578], [2.705, 13.792, 13.493], [2.823, 16.598, 15.08], [5.591, 16.639, 14.996], [4.455, 18.998, 15.03], [3.2, 21.343, 14.908], [7.198, 19.028, 15.197], [5.934, 21.354, 15.19], [4.836, 23.821, 14.883], [3.528, 26.258, 15.175], [7.591, 23.686, 15.171], [6.311, 26.085, 14.827], [5.177, 28.568, 15.209], [3.998, 30.868, 15.177], [7.906, 28.565, 14.859], [6.751, 30.921, 15.115], [4.221, 15.823, 17.239], [7.006, 15.85, 17.223], [5.802, 18.202, 17.266], [4.569, 20.56, 17.229], [3.031, 18.188, 17.224], [7.402, 20.611, 17.256], [6.166, 22.974, 17.239], [4.983, 25.34, 17.199], [3.447, 22.959, 17.217], [7.743, 25.333, 17.207], [6.592, 27.688, 17.179], [5.451, 30.112, 17.314], [3.805, 27.749, 17.292], [8.176, 30.087, 17.231], [2.816, 16.627, 19.49], [5.591, 16.627, 19.49], [4.402, 19.006, 19.49], [3.212, 21.385, 19.49], [7.177, 19.006, 19.49], [5.988, 21.385, 19.49], [4.798, 23.764, 19.49], [3.609, 26.143, 19.49], [7.574, 23.764, 19.49], [6.384, 26.143, 19.49], [5.195, 28.522, 19.49], [4.005, 30.901, 19.49], [7.97, 28.522, 19.49], [6.781, 30.901, 19.49], [4.137, 15.834, 21.715], [6.913, 15.834, 21.715], [5.723, 18.213, 21.715], [4.534, 20.592, 21.715], [2.948, 18.213, 21.715], [7.309, 20.592, 21.715], [6.12, 22.971, 21.715], [4.93, 25.35, 21.715], [3.344, 22.971, 21.715], [7.706, 25.35, 21.715], [6.516, 27.729, 21.715], [5.327, 30.108, 21.715], [3.741, 27.729, 21.715], [8.102, 30.108, 21.715]]}, "notes_on_the_results": {"warnings": ["The ceramic's top, from which the height is taken, is at its highest B, and 0.30 Å above the bare face's. Of the atoms in its outer 1 Å, 3 of 6 B have risen by 0.19 to 0.30 Å, 1 of 12 W has risen by 0.11 Å and 1 of 6 B has sunk by 0.30 Å. The rest have kept their heights within 0.1 Å."]}, "run_times": ["search of a film's placings with PET-MAD (128 atoms): 79 s on 16 vCPUs (AMD EPYC).", "r²SCAN+rVV10 relaxation of a slab, 5 runs (56 to 128 atoms): 36 to 1,146 s each on 16 vCPUs (AMD EPYC, Intel Xeon)."]}